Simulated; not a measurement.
{"formula": "SrZn(CO3)2", "space_group": "R-3", "property": "dielectric response", "method": {"name": "r²SCAN perturbation theory, at 0 K", "program": "dft", "known_error": "In our tests against measurements, in r²SCAN, electronic permittivities of main-group and closed-shell compounds were typically 4% too high (65 crystals), and static ones under 20 were 4% off (85, mostly measured at room temperature)."}, "notes": ["The indices and the reflectance, at normal incidence, hold well below the gap and above the vibrations, and the polarisability is by Clausius and Mossotti's relation. A single permittivity is a mean over directions, and the single index and the reflectance follow from the mean electronic permittivity. The principal indices are listed lowest first, and the birefringence is their spread.", "Tensors have x along a and y in the plane of a and b, and a Born tensor is that of the atom at its site's listed position, with a row for each direction of the field.", "The listed frequencies are harmonic, at Γ and transverse, with each degenerate set given once. Stability away from Γ wasn't calculated.", "The remaining notes are on the crystal's structure and ground state.", "The gap in r²SCAN is typically 20 to 30% too narrow, by our tests."], "values": {"static_permittivity": 11.4, "electronic_permittivity": 2.84, "ionic_permittivity": 8.58, "refractive_index": 1.69, "principal_refractive_indices": [1.555, 1.748, 1.748], "birefringence": 0.193, "reflectance_below_the_gap": 0.065, "electronic_polarisability_Å3_per_formula_unit": 10.5, "static_permittivity_tensor": [[11.1, 0, 0], [0, 11.1, 0], [0, 0, 12.1]], "electronic_permittivity_tensor": [[3.06, 0, 0], [0, 3.06, 0], [0, 0, 2.42]], "born_charges_e": [{"site": "Sr", "mean": 2.54, "tensor": [[2.48, 0.13, 0], [-0.13, 2.48, 0], [0, 0, 2.65]]}, {"site": "Zn", "mean": 2.49, "tensor": [[2.65, -0.22, 0], [0.22, 2.65, 0], [0, 0, 2.18]]}, {"site": "C", "mean": 2.27, "tensor": [[3.28, 0.15, 0], [-0.15, 3.28, 0], [0, 0, 0.26]]}, {"site": "O", "mean": -1.6, "tensor": [[-1.41, 0.44, 0.19], [0.51, -2.49, 0.08], [0.16, 0.08, -0.89]]}], "infrared_active_frequencies_cm-1": [80, 103, 167, 210, 275, 284, 712, 856, 1097, 1411], "permittivity_that_each_adds": [2.8, 2.38, 1.59, 0.01, 0.93, 0.38, 0.01, 0.02, 0.0, 0.44], "other_optical_frequencies_cm-1": [140, 179, 277, 349, 709, 863, 1100, 1420], "highest_polar_longitudinal_frequency_cm-1": 1560}, "structure": {"cell": {"a": 4.907, "c": 16.633}, "sites": [["Sr", "3a", 0, 0, 0], ["Zn", "3b", 0, 0, 0.5], ["C", "6c", 0, 0, 0.239], ["O", "18f", 0.0503, 0.2836, 0.241]], "relaxed_in": "r²SCAN", "starting_structure": "a calculated one, made by putting other elements into a structure from the Materials Project or the Crystallography Open Database and relaxing it with the learned potential PET-OMat"}, "ground_state": {"method": "r²SCAN", "program": "dft", "energy_above_hull_meV_per_atom": 23, "magnetic_order": "none"}, "notes_on_the_results": {"notes": ["Of the 8.58 that the ions add to the mean permittivity, 2.80 comes from the vibration at 80 cm⁻¹ (kinetic energy 68% O and 25% Sr), 2.38 from that at 103 cm⁻¹ (44% Sr and 44% O) and 1.59 from that at 167 cm⁻¹ (54% Zn, 29% O and 16% Sr). The polar vibrations' mean frequency, weighted by what each adds and taken over inverse squares, is 108 cm⁻¹.", "The lowest optical vibration's kinetic energy is 68% O and 25% Sr, and the highest one's 75% C and 25% O.", "The structure's symmetry forbids piezoelectricity."]}, "run_times": {"this_property": ["r²SCAN DFPT Γ-point phonons, permittivity and Born charges with their ground state (10 atoms, 81 k-points, further k-points of its own for the field's response): 16 s on 16 vCPUs (Intel Xeon)."]}}